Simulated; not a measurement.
{"formula": "NaVO2F2", "space_group": "P2_1", "property": "Raman spectrum", "method": {"name": "harmonic modes at Γ, from force constants, Born charges and Raman tensors by perturbation theory in r²SCAN, with Placzek's formula for a powder's areas at 532 nm and 300 K, off resonance", "program": "The DFT code, with our own scripts for the modes, their symmetries and their areas", "known_error": "In our tests on 40 insulators, half of 110 measured Raman lines were met within 1.4%, and nine in ten within 7%; the line of largest area was the one that is measured strongest in 8 of 10 crystals (whose spectra we took from memory), and no efficiency was set against a measured one."}, "notes": ["Strongest means of largest area. Widths aren't calculated, and a narrow line may stand taller.", "Only a few kinds of bond are examined in naming a mode's motion, so it may also stretch others.", "Stability away from Γ wasn't calculated.", "The remaining notes are on the crystal's structure and ground state.", "In a chromate or an alkali metal's vanadate, the gap in r²SCAN can be too wide, as four were by 15 to 23% in our tests."], "caution": "Some of these results are doubtful; see the notes after them.", "structure": {"cell": {"a": 6.38, "b": 3.532, "c": 7.151, "beta": 109.55}, "sites": [["Na", "2a", 0.1294, 0, 0.2143], ["V", "2a", 0.3638, 0.0394, 0.7854], ["O", "2a", 0.2162, 0.0427, 0.5582], ["O", "2a", 0.4065, 0.5116, 0.8598], ["F", "2a", 0.1237, 0.9988, 0.8873], ["F", "2a", 0.3587, 0.4985, 0.2423]], "relaxed_in": "r²SCAN", "starting_structure": "a measured one from the Crystallography Open Database"}, "values": {"lines_allowed_by_symmetry": 33, "strongest_line_cm-1": 130, "strongest_line_percent_of_area": 21, "strongest_line_efficiency_1e-9_per_cm_per_sr": 1300, "total_efficiency_1e-9_per_cm_per_sr": 5900, "lines": [{"frequency_cm-1": 74, "symmetry": "A", "area_percent_of_strongest": 10, "kinetic_energy_and_motion": "V 30%, F 29%, O 23%"}, {"frequency_cm-1": 105, "symmetry": "A", "area_percent_of_strongest": 26, "kinetic_energy_and_motion": "V 31%, O 27%, F 22%"}, {"frequency_cm-1": 110, "symmetry": "B", "area_percent_of_strongest": 2, "kinetic_energy_and_motion": "V 39%, O 23%, Na 19%"}, {"frequency_cm-1": 125, "symmetry": "B", "area_percent_of_strongest": 26, "kinetic_energy_and_motion": "F 53%, O 30%, Na 15%"}, {"frequency_cm-1": 130, "symmetry": "A", "area_percent_of_strongest": 100, "kinetic_energy_and_motion": "Na 35%, O 25%, F 21%"}, {"frequency_cm-1": 137, "symmetry": "A", "area_percent_of_strongest": 23, "kinetic_energy_and_motion": "F 48%, V 25%, O 15%"}, {"frequency_cm-1": 141, "symmetry": "B", "area_percent_of_strongest": 11, "kinetic_energy_and_motion": "Na 37%, O 26%, F 22%"}, {"frequency_cm-1": 179, "symmetry": "B", "area_percent_of_strongest": 2, "kinetic_energy_and_motion": "Na 72%, O 16%"}, {"frequency_cm-1": 182, "symmetry": "A", "area_percent_of_strongest": "<1", "kinetic_energy_and_motion": "Na 53%, O 19%, F 17%"}, {"frequency_cm-1": 205, "symmetry": "B", "area_percent_of_strongest": 4, "kinetic_energy_and_motion": "Na 62%, O 19%"}, {"frequency_cm-1": 225, "symmetry": "A", "area_percent_of_strongest": 2, "kinetic_energy_and_motion": "Na 77%, F 15%"}, {"frequency_cm-1": 231, "symmetry": "A", "area_percent_of_strongest": 2, "kinetic_energy_and_motion": "F 51%, O 25%, Na 19%"}, {"frequency_cm-1": 237, "symmetry": "B", "area_percent_of_strongest": 6, "kinetic_energy_and_motion": "F 53%, Na 24%, O 17%"}, {"frequency_cm-1": 237, "symmetry": "A", "area_percent_of_strongest": 10, "kinetic_energy_and_motion": "F 58%, Na 30%"}, {"frequency_cm-1": 247, "symmetry": "B", "area_percent_of_strongest": 2, "kinetic_energy_and_motion": "F 78%"}, {"frequency_cm-1": 275, "symmetry": "B", "area_percent_of_strongest": "<1", "kinetic_energy_and_motion": "F 67%, Na 17%"}, {"frequency_cm-1": 276, "symmetry": "A", "area_percent_of_strongest": "<1", "kinetic_energy_and_motion": "F 80%"}, {"frequency_cm-1": 303, "symmetry": "A", "area_percent_of_strongest": 13, "kinetic_energy_and_motion": "O 59%, F 22%, V 16%"}, {"frequency_cm-1": 305, "symmetry": "A", "area_percent_of_strongest": 18, "kinetic_energy_and_motion": "O 56%, F 25%"}, {"frequency_cm-1": 307, "symmetry": "B", "area_percent_of_strongest": 17, "kinetic_energy_and_motion": "O 39%, V 31%, F 25%"}, {"frequency_cm-1": 327, "symmetry": "B", "area_percent_of_strongest": 3, "kinetic_energy_and_motion": "O 56%, F 40%"}, {"frequency_cm-1": 378, "symmetry": "B", "area_percent_of_strongest": 2, "kinetic_energy_and_motion": "O 59%, F 23%, V 17%"}, {"frequency_cm-1": 385, "symmetry": "A", "area_percent_of_strongest": "<1", "kinetic_energy_and_motion": "O 62%, V 19%, F 15%"}, {"frequency_cm-1": 413, "symmetry": "B", "area_percent_of_strongest": 1, "kinetic_energy_and_motion": "O 69%, V 16%"}, {"frequency_cm-1": 444, "symmetry": "A", "area_percent_of_strongest": 26, "kinetic_energy_and_motion": "O 78%"}, {"frequency_cm-1": 492, "symmetry": "B", "area_percent_of_strongest": 4, "kinetic_energy_and_motion": "F 62%, V 26%"}, {"frequency_cm-1": 512, "symmetry": "A", "area_percent_of_strongest": 5, "kinetic_energy_and_motion": "F 69%, V 25%"}, {"frequency_cm-1": 552, "symmetry": "A", "area_percent_of_strongest": 6, "kinetic_energy_and_motion": "F 76%, V 18%"}, {"frequency_cm-1": 570, "symmetry": "B", "area_percent_of_strongest": 31, "kinetic_energy_and_motion": "F 70%, V 23%"}, {"frequency_cm-1": 583, "symmetry": "A", "area_percent_of_strongest": 82, "kinetic_energy_and_motion": "O 77%; stretches V–O"}, {"frequency_cm-1": 635, "symmetry": "B", "area_percent_of_strongest": 15, "kinetic_energy_and_motion": "O 88%; stretches V–O"}, {"frequency_cm-1": 1035, "symmetry": "B", "area_percent_of_strongest": "<1", "kinetic_energy_and_motion": "O 77%, V 23%; stretches V–O"}, {"frequency_cm-1": 1074, "symmetry": "A", "area_percent_of_strongest": 15, "kinetic_energy_and_motion": "O 74%, V 25%; stretches V–O"}], "optical_modes_by_where_symmetry_allows_them": {"Raman and infrared": "17A + 16B"}, "mean_electronic_permittivity": 3.19}, "ground_state": {"method": "r²SCAN", "program": "dft", "energy_above_hull_meV_per_atom": 0, "magnetic_order": "none"}, "notes_on_the_results": {"notes": ["The line at 583 cm⁻¹ is 82% as strong as the strongest, so a small error could make them change places.", "In the vibration at 130 cm⁻¹, with the largest move of an atom taken as 0.1 Å, the first-order changes of length include 0.00 to +0.04 Å for V–O (1.58 to 1.74 Å long, and changing most at 1.74) and −0.05 to +0.02 Å for Na–F (2.26 to 2.34 Å long, and changing most at 2.26).", "For the three strongest lines, the sites with at least 15% of the kinetic energy are: Na (35%), O1 (23%) and V (19%) in the A line at 130 cm⁻¹; O2 (76%) in the A line at 583 cm⁻¹; F2 (70%) and V (23%) in the B line at 570 cm⁻¹. An element's sites are numbered in the structure's order.", "Polar modes are given at their transverse frequencies, with only the Raman area that is scattered within about 15 cm⁻¹ of those. Their longitudinal and oblique waves scatter at other frequencies, up to 1095 cm⁻¹, and are left out of the lines, the total and the shares."]}, "run_times": {"this_property": ["r²SCAN DFPT Γ-point phonons, permittivity and Born charges with their ground state (12 atoms, 60 k-points, further k-points of its own for the field's response): 30 s on 16 vCPUs (AMD EPYC).", "r²SCAN DFPT Raman tensors and χ⁽²⁾ with their ground state (12 atoms, 45 k-points, 72-point k-mesh for the density and further k-points of its own for the field's response): 29 s on 16 vCPUs (AMD EPYC).", "Together these used 16 vCPU-minutes."]}}